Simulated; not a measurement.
{"formula": "Na2BaNb2O7", "space_group": "Imm2", "property": "orbital make-up of the electronic states", "method": {"name": "r²SCAN, with Löwdin's projections of the states", "program": "our DFT code", "known_error": "In our tests on 61 crystals, our DFT code and VASP agreed within 0.05 eV on a centre and 1 point on a share nine times in ten, but another choice of orbitals often changes a share by 10 to 60% of itself, and typically moves a centre by 0.1 eV, or by 0.3 for an early metal's d and 0.7 for a metal's p."}, "notes": ["Our DFT code projects the states on free atoms' orbitals, made orthogonal by Löwdin's method, and our own script averages over energy, so counts and shares are approximate.", "A shell's centre is the mean energy of the middle 80% of its filled states, over all its element's atoms, and its marks are the means around their 10% and 90% points. Its count includes its share of the bonds, so a formally empty shell has one too.", "What a shell has below the lowest energy that is counted, as in the 2s bands of N, O and F, is left out, so its count can be short.", "Energies are from the valence-band top, and states are counted down to −12 eV, or −17 for Ba 5p. A shell may have gaps between its marks, so its centre is a mean and needn't be a level. Weight in a distant band can pull a mark far out, and the centre too.", "The shares of the highest filled and the lowest empty state are means over any states that are degenerate with them. Those within 0.3 eV can differ, since a flatter band nearby can outweigh that state.", "The rest of the states lies in shells that aren't named, such as most elements' outer s, or in no orbital, as between the atoms. Most metals' empty p shells aren't projected on, so their neighbours' counts and shares take in part of that weight.", "The empty d shell of Ba is projected on for the shares, and not for the counts.", "The d shell of Ba is wide enough to take in part of the neighbours' states, so its weight in the filled states can be too high.", "These states are calculated without spin–orbit coupling, which would split Ba 5p.", "The remaining notes are on the crystal's structure and ground state.", "The gap in r²SCAN is typically 20 to 30% too narrow, by our tests."], "values": {"filled_shells": {"Ba 5p": {"electrons_per_atom": 5.9, "centre_eV": -10.22, "lower_mark_eV": -10.4, "upper_mark_eV": -8.5}, "Nb 4d": {"electrons_per_atom": 2.6, "centre_eV": -3.5, "lower_mark_eV": -4.7, "upper_mark_eV": -2.3}, "O 2p": {"electrons_per_atom": 5.0, "centre_eV": -2.14, "lower_mark_eV": -4.1, "upper_mark_eV": -0.7}}, "shares_within_0.3_eV_of_the_valence_band_top_percent": {"O 2p": 98, "Ba 5d": 1, "the rest": 1}, "shares_within_0.3_eV_of_the_conduction_band_bottom_percent": {"Nb 4d": 80, "O 2p": 15, "Ba 5d": 2, "the rest": 2}, "shares_of_the_highest_filled_state_percent": {"O 2p": 99, "the rest": 1}, "shares_of_the_lowest_empty_state_percent": {"Nb 4d": 79, "O 2p": 17, "Ba 5d": 3, "the rest": 1}}, "structure": {"cell": {"a": 4.004, "b": 19.304, "c": 4.231}, "sites": [["Na", "4d", 0, 0.2591, 0], ["Ba", "2a", 0, 0, 0.4724], ["Nb", "4d", 0, 0.3914, 0.4549], ["O", "2b", 0, 0.5, 0.5113], ["O", "4d", 0, 0.0997, -0.0009], ["O", "4d", 0, 0.296, 0.5035], ["O", "4d", 0, 0.3967, 0.0141]], "relaxed_in": "r²SCAN", "starting_structure": "a calculated one from the Alexandria database"}, "ground_state": {"method": "r²SCAN", "program": "our DFT code", "energy_above_hull_meV_per_atom": 30, "magnetic_order": "none"}, "notes_on_the_results": {"notes": ["The highest energy at which Ba 5p holds most of the states is −10.04 eV, and the next band begins 5.00 eV above that."]}, "run_times": {"this_property": ["Our DFT code, r²SCAN single point with density of states, 2 runs (12 atoms, 7×7×7 k-mesh, 14×14×14 k-mesh for the density of states): 63 to 83 s each on 16 vCPUs (Intel Xeon).", "Of these, the runs added for the analysis of the shells (methods run: r²SCAN) used 17 vCPU-minutes.", "Of these, the runs added for the analysis of the band edges (methods run: r²SCAN) used 22 vCPU-minutes.", "A calculation may also rest on runs that weren't added for it."]}}